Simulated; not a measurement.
{"step": "SiH4* + Br* → SiH3* + HBr*", "face": "NbSi₂(10-12)", "about": "Part of a network of reactions for the thermal atomic layer deposition of NbSi2 on itself. The slab was cut from the crystal at rev-vdW-DF2's lattice (a = 4.810, c = 6.607 Å), and is 7.6 Å thick, with its lowest 52% of atoms held and Si outermost. In rev-vdW-DF2 it had the lowest surface energy, by only 1 to 3%, of 24 endings of 6 low-index faces that aren't polar, each in its smallest cell, at chemical potentials midway between those of the film's equilibria with its two neighbouring solids. In rev-vdW-DF2's tests of this slab with Cl, CO and an adatom, a finer k-mesh than the energies' moved an energy of adsorption by up to 0.006 eV (0.5%), a wider cell (where the site was the same) by 0.01 eV (1.0%), and more held layers by 0.03 eV (2.5%), where the percentages are of those energies' mean size.", "method": "Plane-wave PAW DFT in our DFT code. rev-vdW-DF2 made the structures and vibrations, from starts that learned potentials proposed, and r²SCAN+rVV10, optB88-vdW and RPBE are single points on those structures. optB88-vdW is close kin to rev-vdW-DF2, so their agreement shows little, and RPBE has no dispersion, so it binds large fragments too weakly. A star marks what is adsorbed. Each fragment is alone in its cell on a clean face, where a film that grows is crowded and rough. Energies are electronic, with no zero-point energy unless they say so. The slab is Nb27Si60, with its lowest 45 atoms held, in a cell of 1.53 nm² by 25 Å, with a dipole correction. Its k-mesh is 2×2 shifted for structures and 3×3 shifted for energies, which are extrapolated from a Gaussian smearing of 0.2 eV. Each energy had a search for lower electronic states. rev-vdW-DF2's also tested for a magnet, and the other methods have spin only where it found one. Wavenumbers are with the slab held still, so by the reduced mass the stretch of a bond to one of its atoms is too low, by up to about half where that atom is much the lighter. Reactants and products are each at their lowest found, and apart, from runs that aren't among those timed here. For a metal complex that any cycle doses, a whole silane, H2, O2, O3 and N2O, that is only among the forms in which it lands from the gas. Atoms count as bonded within 1.22 times the sum of their covalent radii plus 0.1 Å, and hollows of different stacking aren't told apart.", "search": "The learned potential PET-MAD began 18 scans and 40 guesses with the bonds half made, and refined the lowest, which it also tried at 24 other places. Another learned potential climbed from 32 copies of the lowest tops. DFT tried 3 of the lowest paths, and a lower one may exist. Moves between sites and conformers are taken to be faster than the step. One calculator jumped between all these structures, which is the likely cause of any warning on its trajectory's energy.", "known_errors": ["Against 15 barriers of small molecules on Ru, Rh, Ir and NiAl, derived from measurements (three are those of functionals that match molecular beams, one of them RPBE), the mean absolute error was 0.41 eV (46% of the mean size) in rev-vdW-DF2, 0.50 (55%) in r²SCAN+rVV10, 0.35 (39%) in optB88-vdW and 0.16 (18%) in RPBE. On average rev-vdW-DF2 put the 7 from the gas 0.56 eV (77%) too low, the 5 splittings on the surface 0.29 eV (31%) too low and the 3 recombinations 0.28 eV (22%) too high. In rev-vdW-DF2, 29 differences between them of over 0.2 eV (0.87 on average) were 58% off, and 86% had the right sign. So rev-vdW-DF2 missed our pass mark (0.2 eV and 25%, with differences under 50% off and 85% right in sign). RPBE met it. Trends between faces are barely tested. No measured case had a halogen, a precursor or a large ligand, or was on Mo or a silicide.", "A random 162 steps were searched again on PET-MAD alone, about three times as hard and from another seed. In rev-vdW-DF2 its top was over 0.1 eV lower (about 14% of a typical barrier) in 24, and that much higher in 11. Only 10 of the lower ones were converged saddles that lead to the products, and those were at most 0.5 eV lower.", "As a test of the program alone, VASP made r²SCAN+rVV10 single points on the same structures for 1099 steps of smaller fragments without spin. Its barriers differed from our DFT code's by a mean 0.004 eV (0.6% of their mean size), and by at most 0.03."], "outcome": "On the lowest proposed path DFT couldn't converge this step's saddle, so the barrier is only an estimate, which may be too high or too low. The top is no stationary point: DFT relaxed it with its reacting coordinates held where PET-MAD's path was highest, and with springs on any other bond within the adsorbate that was about to part. ", "reaction_energy_eV": {"rev-vdW-DF2": 1.25, "r²SCAN+rVV10": 1.33, "optB88-vdW": 1.13, "RPBE": 0.99, "range": "0.34 eV, 29% of their mean size (0.20 eV without RPBE)", "signs": "agree"}, "in_rev-vdW-DF2": {"apart": {"SiH4*": "Si to 2 Nb and 1 Si; H to 1 Nb (×2)", "Br*": "Br to 1 Nb and 1 Si", "HBr*": "no bond to the slab", "SiH3*": "Si to 1 Nb and 1 Si; H to 1 Nb"}, "at_the_top": {"bonds_to_the_slab_Å": {"Si1–Nb(s)": [2.7, 2.8], "Si1–Si(s)": [2.87], "H3–Nb(s)": [1.95]}, "own_bonds_Å": {"Si1–H2": 1.51, "Si1–H3": 1.62, "Si1–H5": 1.5, "H4–Br6": 1.55}, "bader_charge_e": -0.51, "bader_charges_e": {"Si1": 1.53, "H2": -0.64, "H3": -0.62, "H4": 0.05, "H5": -0.62, "Br6": -0.21}, "work_function_eV": {"clean": 4.98, "with_it": 4.92}, "d_band_centre_of_the_bonded_atoms_when_clean_eV": 0.62, "largest_move_of_a_slab_atom_Å": 0.86, "wavenumbers_cm-1": "80i 25 53 96 177 211 235 401 443 586 636 706 900 1282 1309 1519 2022 2074"}}, "notes_on_the_results": {"doubts": ["The top moves an atom of the slab by 0.86 Å, so it doesn't simply lie on the face as that was cut."]}, "run_times": ["a search for a fragment's poses with the learned potential PET-MAD (92 atoms): 183 s on 16 vCPUs (AMD EPYC).", "a search for a step's saddles with the learned potential PET-MAD (93 atoms): 1,437 s on 16 vCPUs (AMD EPYC).", "rev-vdW-DF2 search for a saddle and its ends in our DFT code, with the learned potential PET-MAD choosing the steps, 2 runs (93 atoms): 731 to 2,729 s each on 16 vCPUs (Intel Xeon).", "rev-vdW-DF2 relaxation of a slab in our DFT code (87 atoms): 33 s on 16 vCPUs (AMD EPYC).", "rev-vdW-DF2 single point on a slab in our DFT code, with a search for lower electronic states, 3 runs (87 to 93 atoms): 16 to 177 s each on 16 vCPUs (AMD EPYC).", "r²SCAN+rVV10 single point on a slab in our DFT code, with a search for lower electronic states, 2 runs (87 to 93 atoms): 89 to 217 s each on 16 vCPUs (AMD EPYC, Intel Xeon).", "optB88-vdW single point on a slab in our DFT code, with a search for lower electronic states, 2 runs (87 to 93 atoms): 43 to 48 s each on 16 vCPUs (AMD EPYC).", "RPBE single point on a slab in our DFT code, with a search for lower electronic states, 2 runs (87 to 93 atoms): 24 to 31 s each on 16 vCPUs (AMD EPYC).", "searches for saddles and their ends with a learned potential, and not DFT (93 atoms): 30 s on one shared H100.", "rev-vdW-DF2 force constants of an adsorbate by finite differences in our DFT code (93 atoms): 374 s on 16 vCPUs (AMD EPYC)."]}